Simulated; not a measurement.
{"subject": "InAlP₂ with Be on 12.5% of the In sites (1.4×10²¹ cm⁻³)", "series": ["Dopants on 12.5% of the In sites of InAlP₂ (1.4×10²¹ cm⁻³)", "Be on In in InAlP₂"], "host": {"name": "InAlP₂", "space_group": "P-4m2", "conventional_vectors_ang": {"a": [0.0, -4.016, 0.0], "b": [4.016, 0.0, 0.0], "c": [0.0, 0.0, 5.694]}, "about": "Its lattice was relaxed beforehand in our DFT code, with r²SCAN. It's an ordered model of an alloy whose real crystals are usually disordered.", "conduction_edge_at": "M", "valence_edge_at": "Γ"}, "cell": {"about": "One neutral dopant in a periodic cell with the undoped lattice, so the dopants form an ordered array, all of them substitutional, with no pairs, clusters or compensating defects. It doesn't show whether so much can be dissolved, or how much of it would be active in a real sample. In particular, one neutral dopant can't form a negative DX centre by taking another's electron.", "formula": "In7Al8P16Be", "nearest_dopants_apart_ang": 9.8, "vectors_ang": [[0.0, 8.033, 5.694], [8.033, 0.0, -5.694], [0.0, 8.033, -5.694]]}, "structure": {"method": "r²SCAN in VASP 6.6.1 (our patched build), on a k-mesh of 3×3×3, through Γ, with our own optimiser. PBEsol first relaxed 6 starts with no symmetry in a cell of 64 atoms: the dopant on its site, with its neighbours moved out or in, with a bond broken in either of two ways, and shaken. r²SCAN then relaxed the lowest few there, each with the symmetry that it nearly had, and the best once more with no symmetry and a bond stretched. The lowest, and up to three others that might be lower at this concentration, were then relaxed in this cell. A form with less symmetry is taken only if it's lower by about 0.03 eV. In r²SCAN, a dopant whose valence differs from the replaced atom's began with a moment, and unless one is given lost it, or was lower without it. A hybrid's own relaxation, which wasn't run, might trap a carrier that this leaves free.", "site": "In site, beside 4 P", "point_group": "-42m", "keeps_the_site's_symmetry": true, "dopant's_move_ang": 0.0, "bonds_ang": ["P 2.267", "P 2.267", "P 2.267", "P 2.267"], "the_replaced_atom's_bonds_ang": ["P 2.538", "P 2.538", "P 2.538", "P 2.538"], "atoms_near_the_dopant_ang": ["Be 0.000 0.000 0.000", "P 0.000 1.785 1.398", "P -1.785 0.000 -1.398", "P 1.785 0.000 -1.398", "P 0.000 -1.785 1.398", "In 0.000 3.934 0.026", "In 3.934 0.000 -0.026", "In 0.000 -3.934 0.026", "In -3.934 0.000 -0.026", "Al 1.961 1.979 2.790", "Al -1.978 -1.961 -2.790", "Al 1.978 -1.961 -2.790", "Al -1.978 1.961 -2.790", "Al 1.978 1.961 -2.790", "Al -1.961 -1.978 2.790", "Al 1.961 -1.979 2.790", "Al -1.961 1.979 2.790"]}, "lattice_strain": {"method": "r²SCAN in VASP 6.6.1 (our patched build): the doped cell's stress, less the undoped cell's and corrected for the plane waves' cutoff and the forces left on its atoms, over the host's stiffness. This is the strain that would free the cell, to first order, averaged over the dopant's orientations. It includes the free carriers' own effect. The bands below are at the undoped lattice, and the gap's further change is the undoped host's under this strain, in r²SCAN.", "known_error": "Against measured lattices, for 17 dopants in Si, Ge, diamond, GaAs, GaSb and two oxides, the median error in the strain over the dopants' density was 0.25 Å³, or 9%, with every sign right, which passed our check. In those oxides, Nb's in SrTiO₃ was 1% too large, and Sn's in In₂O₃ 37% too small. It has no layered host.", "mean_linear_strain_percent": -0.96, "by_axis_percent": {"across c": -1.064, "along c": -0.754}, "linear_strain_over_the_dopants'_density_ang3": -7.06, "gap's_further_change_eV": -0.061}, "bands": {"method": "Each method is a self-consistent run in VASP 6.6.1 (our patched build) on the structure above, with a Gaussian smearing of 0.08 eV and no spin–orbit coupling. Our own script unfolds its orbitals by projecting them on the host's Bloch states. A doped cell's band edge is where most of the weight of the host's edge state has gone, so the dopant's own states may lie in the gap beyond it. Where the dopant splits degenerate states, an edge or valley is the mean of those that fold onto one k-point of the cell. Changes are from the same cell with no dopant, and an edge's own shift is against the mean potential at the cores of the host's atoms beyond the dopant's neighbours. A share on an atom is that of the weight within all the atoms' spheres. Carriers count as free where over half of their orbital (or 35%, if that gives a whole number of them) lies on the host's few states nearest the edge, or nearly all on its nearest dozen, and the edge itself holds some. Two filled orbitals that share one such state evenly count as one. The plane waves reach 330 eV, with the PAW files Al_GW, Be_GW, In_d_GW and P_GW. The undoped host's Fermi surface for that many carriers comes from fine k-meshes of its primitive cell, in the same method, at 0 K, and gives the rigid bands' values. The unfolded band's shift and slope at 4 pairs of k-points then give the values with the dopant, and those with the same carriers in a uniform background in its place. Those points lie away from the array's Bragg planes, on HSE06's surface for the nearest of 0.5, 1, 2 or 3 carriers in the cell. An ordered array also slows an orbital just by mixing in the host's states that it folds nearby, as a random alloy wouldn't. So the slope is divided by that which the same mixture of up to 14 of the nearest would have in the rigid bands. The Fermi level and the edges keep the array's repulsion between those states, except among nearly level ones, whose mean is taken. The optical mass is ne²/ε₀ωp², with ωp unscreened, so a measured plasma edge lies lower by about √ε∞. It has no enhancement by phonons. None of these functionals has the carriers' dynamical screening, which narrows a real doped crystal's gap, and only the hybrid has part of their exchange. The array folds host states near the valence edge onto each other, and the dopant's self-consistent potential mixes them. The scattering potential is the root-mean-square matrix element between those that first become nearly level, about 0.21 eV from the edge and 0.78 Å⁻¹ apart, times the cell's volume. Where a second band is nearly level at the same wavevector, the mean includes the element with it too, which may be zero by symmetry. In the Born approximation the rate of scattering between them goes as its square. It isn't a mobility, and says nothing of scattering between other states. It's left out where the dopant mixes them strongly with further levels.", "known_error": "The masses missed our check against measured plasma energies: for 10 pairs of host and dopant, HSE06's median error was 32%, and the meta-GGAs' 19 to 34%. In HSE06, Mo in In₂O₃ got no mass, and counts as a miss. P in Ge was within 1%, Sn in In₂O₃ about 10% too light, C in GaAs 45% too heavy, and Nb in SrTiO₃ 65% too light. Two labs' masses for Al in ZnO themselves differ by a factor of 1.8. The rise of the absorption edge, or of the Fermi level over the valence edge, missed our check: for 10 donors in oxides and GaN, HSE06's was always above the measured one, by a median of 0.24 eV, or 82%, and the meta-GGAs' by 0.23 to 0.29 eV. It had the right order in 39 of the 41 pairs of one lab's samples that differ by over 0.05 eV. The gap's narrowing by carriers missed our check: for Si in β-Ga₂O₃ and Zn in GaAs, HSE06 gave only about 12% of that inferred from measurements, and the meta-GGAs about 5%. In our tests on F in ZnO and Al in Si, a cutoff of 620 eV with finer grids moved the meta-GGAs' change of gap, Fermi level and mass by at most 1%. For Al in 54 atoms of Si, a finer k-mesh moved HSE06's by 3%, 1% and under 1%. The array's shape matters. For 147 dopants in two shapes of cell, scaled to one concentration, r²SCAN's change of gap differed by a median of 0.012 eV (28% of it), and for one in ten by over 0.04 eV, or more than its own size. Between two shapes of cell, for 120 donors and acceptors in r²SCAN, the dopant's effect on the Fermi level differed by a median of 0.006 eV (2% of its depth), and for one in ten by over 0.04 eV (9%). Its effect on the mass differed by under 4% of the mass for nine in ten.", "HSE06, a screened hybrid": {"k_mesh": "2×2×2, shifted off Γ", "spin": "It was run without spin.", "outcome": "Each dopant gives 1 free hole to the host's valence band, or 1.4×10²¹ cm⁻³.", "undoped_gap_eV": 2.266, "gap_change_eV": -0.025, "conduction_edge": {"shift_eV": 0.107, "weight_kept_percent": 98, "on_the_dopant_percent": 2.7}, "valence_edge": {"shift_eV": 0.131, "weight_kept_percent": 96, "on_the_dopant_percent": 1.0}, "next_valleys": [{"band": "conduction", "at": "0.21 of the way from Γ to Z", "from_the_edge_when_undoped_eV": 0.135, "change_eV": -0.021}, {"band": "conduction", "at": "R", "from_the_edge_when_undoped_eV": 0.323, "change_eV": -0.014}], "free_holes": {"with_the_dopant": {"fermi_level_below_the_valence_edge_eV": 0.3, "fermi_level_below_the_conduction_edge_eV": 2.541, "optical_mass_in_electron_masses": 0.646, "unscreened_plasma_energy_eV": 1.7}, "undoped_in_a_uniform_background": {"gap_change_eV": 0.011, "fermi_level_below_the_valence_edge_eV": 0.317, "optical_mass_in_electron_masses": 0.659, "unscreened_plasma_energy_eV": 1.69}, "undoped_with_rigid_bands": {"fermi_level_below_the_valence_edge_eV": 0.306, "optical_mass_in_electron_masses": 0.662, "optical_mass_by_axis": {"across c": 0.651, "along c": 0.685}, "unscreened_plasma_energy_eV": 1.68, "states_at_the_fermi_level_per_eV_cm3": 9e+21}}, "band_at_the_fermi_surface": {"slope_over_the_undoped_band's": 1.02, "at_each_pair_of_k_points": [1.03, 1.0, 1.06, 1.01], "with_only_the_seven_nearest_put_down_to_the_array": 1.02, "with_the_array's_own_slowing": 1.02, "weight_kept_percent": 96, "on_the_dopant_percent": 1.4, "mostly_in_its_shell": "p", "on_the_replaced_atom_when_undoped_percent": 2.2}}, "r²SCAN, a meta-GGA": {"k_mesh": "6×6×6, shifted off Γ", "spin": "It was run without spin.", "outcome": "Each dopant gives 1 free hole to the host's valence band, or 1.4×10²¹ cm⁻³.", "undoped_gap_eV": 1.919, "gap_change_eV": 0.024, "conduction_edge": {"shift_eV": 0.106, "weight_kept_percent": 98, "on_the_dopant_percent": 2.6}, "valence_edge": {"shift_eV": 0.082, "weight_kept_percent": 96, "on_the_dopant_percent": 0.9}, "next_valleys": [{"band": "conduction", "at": "0.21 of the way from Γ to Z", "from_the_edge_when_undoped_eV": 0.133, "change_eV": -0.026}, {"band": "conduction", "at": "R", "from_the_edge_when_undoped_eV": 0.264, "change_eV": -0.014}], "free_holes": {"with_the_dopant": {"fermi_level_below_the_valence_edge_eV": 0.276, "fermi_level_below_the_conduction_edge_eV": 2.219, "optical_mass_in_electron_masses": 0.683, "unscreened_plasma_energy_eV": 1.66}, "undoped_in_a_uniform_background": {"gap_change_eV": 0.054, "fermi_level_below_the_valence_edge_eV": 0.294, "optical_mass_in_electron_masses": 0.697, "unscreened_plasma_energy_eV": 1.64}, "undoped_with_rigid_bands": {"fermi_level_below_the_valence_edge_eV": 0.297, "optical_mass_in_electron_masses": 0.688, "optical_mass_by_axis": {"across c": 0.674, "along c": 0.718}, "unscreened_plasma_energy_eV": 1.65, "states_at_the_fermi_level_per_eV_cm3": 9.4e+21}, "rigid_bands'_change_with_spin_orbit_coupling": {"fermi_level's_depth_eV": 0.026, "optical_mass_percent": 4}}, "band_at_the_fermi_surface": {"slope_over_the_undoped_band's": 1.01, "at_each_pair_of_k_points": [0.96, 1.02, 1.04, 0.99], "with_only_the_seven_nearest_put_down_to_the_array": 1.01, "with_the_array's_own_slowing": 1.0, "weight_kept_percent": 96, "on_the_dopant_percent": 1.3, "mostly_in_its_shell": "p", "on_the_replaced_atom_when_undoped_percent": 2.2}, "scattering_potential_for_holes_eV_ang3": 2.0}, "TASK, a meta-GGA made for band gaps": {"k_mesh": "6×6×6, shifted off Γ", "spin": "It was run without spin.", "outcome": "Each dopant gives 1 free hole to the host's valence band, or 1.4×10²¹ cm⁻³.", "undoped_gap_eV": 2.309, "gap_change_eV": 0.071, "conduction_edge": {"shift_eV": 0.168, "weight_kept_percent": 95, "on_the_dopant_percent": 0.9}, "valence_edge": {"shift_eV": 0.097, "weight_kept_percent": 96, "on_the_dopant_percent": 0.9}, "next_valleys": [{"band": "conduction", "at": "0.21 of the way from Γ to Z", "from_the_edge_when_undoped_eV": 0.373, "change_eV": -0.092}, {"band": "conduction", "at": "R", "from_the_edge_when_undoped_eV": 0.367, "change_eV": -0.072}], "free_holes": {"with_the_dopant": {"fermi_level_below_the_valence_edge_eV": 0.285, "fermi_level_below_the_conduction_edge_eV": 2.666, "optical_mass_in_electron_masses": 0.666, "unscreened_plasma_energy_eV": 1.68}, "undoped_in_a_uniform_background": {"gap_change_eV": 0.035, "fermi_level_below_the_valence_edge_eV": 0.303, "optical_mass_in_electron_masses": 0.678, "unscreened_plasma_energy_eV": 1.66}, "undoped_with_rigid_bands": {"fermi_level_below_the_valence_edge_eV": 0.307, "optical_mass_in_electron_masses": 0.671, "optical_mass_by_axis": {"across c": 0.656, "along c": 0.701}, "unscreened_plasma_energy_eV": 1.67, "states_at_the_fermi_level_per_eV_cm3": 9e+21}}, "band_at_the_fermi_surface": {"slope_over_the_undoped_band's": 1.01, "at_each_pair_of_k_points": [0.96, 1.01, 1.04, 1.0], "with_only_the_seven_nearest_put_down_to_the_array": 1.01, "with_the_array's_own_slowing": 1.0, "weight_kept_percent": 96, "on_the_dopant_percent": 1.3, "mostly_in_its_shell": "p", "on_the_replaced_atom_when_undoped_percent": 2.1}, "scattering_potential_for_holes_eV_ang3": 3.0, "notes": ["This method puts another state lowest at the conduction edge's k-point than the others do, so its edge and its change of gap are that state's."]}, "LAK, a meta-GGA made for gaps and bonding": {"k_mesh": "6×6×6, shifted off Γ", "spin": "It was run without spin.", "outcome": "Each dopant gives 1 free hole to the host's valence band, or 1.4×10²¹ cm⁻³.", "undoped_gap_eV": 2.322, "gap_change_eV": 0.016, "conduction_edge": {"shift_eV": 0.109, "weight_kept_percent": 98, "on_the_dopant_percent": 2.5}, "valence_edge": {"shift_eV": 0.093, "weight_kept_percent": 96, "on_the_dopant_percent": 1.1}, "next_valleys": [{"band": "conduction", "at": "0.21 of the way from Γ to Z", "from_the_edge_when_undoped_eV": 0.137, "change_eV": -0.029}, {"band": "conduction", "at": "R", "from_the_edge_when_undoped_eV": 0.324, "change_eV": -0.03}], "free_holes": {"with_the_dopant": {"fermi_level_below_the_valence_edge_eV": 0.266, "fermi_level_below_the_conduction_edge_eV": 2.603, "optical_mass_in_electron_masses": 0.719, "unscreened_plasma_energy_eV": 1.62}, "undoped_in_a_uniform_background": {"gap_change_eV": 0.048, "fermi_level_below_the_valence_edge_eV": 0.279, "optical_mass_in_electron_masses": 0.735, "unscreened_plasma_energy_eV": 1.6}, "undoped_with_rigid_bands": {"fermi_level_below_the_valence_edge_eV": 0.282, "optical_mass_in_electron_masses": 0.727, "optical_mass_by_axis": {"across c": 0.715, "along c": 0.752}, "unscreened_plasma_energy_eV": 1.61, "states_at_the_fermi_level_per_eV_cm3": 9.7e+21}}, "band_at_the_fermi_surface": {"slope_over_the_undoped_band's": 1.01, "at_each_pair_of_k_points": [0.98, 1.01, 1.04, 1.0], "with_only_the_seven_nearest_put_down_to_the_array": 1.01, "with_the_array's_own_slowing": 1.01, "weight_kept_percent": 96, "on_the_dopant_percent": 1.4, "mostly_in_its_shell": "p", "on_the_replaced_atom_when_undoped_percent": 2.2}, "scattering_potential_for_holes_eV_ang3": 3.0}, "agreement": "The methods agree on the number of free carriers. At the undoped lattice the gap narrows in HSE06, and widens in r²SCAN, TASK and LAK. Against the rigid bands', the optical mass changes by no more than 8% in HSE06, r²SCAN, TASK and LAK."}, "repeat_in_a_second_code": {"method": "This case was drawn to be run in PBEsol in both VASP and Quantum ESPRESSO 7.5 (PseudoDojo's norm-conserving potentials, at 90 Ry), on the same structure and k-points. That tests the programs and potentials, and not the functional or our unfolding, since both take VASP's weights. Nor are these strains predictions, as the atoms aren't at rest in PBEsol.", "gap_change_eV": {"VASP": 0.028, "Quantum ESPRESSO": 0.028, "difference_percent": 0}, "valence_band's_slope_over_the_undoped_one's": {"VASP": 1.007, "Quantum ESPRESSO": 1.006, "difference_percent": 0}, "scattering_potential_for_holes_eV_ang3": {"VASP": 6, "Quantum ESPRESSO": 6, "difference_percent": 0}, "linear_strain_over_the_dopants'_density_ang3": {"VASP": -6.83, "Quantum ESPRESSO": -6.82, "difference_percent": 0}}, "run_times": ["PBEsol bands of the doped cell in Quantum ESPRESSO (32 atoms): 330 s on 32 vCPUs (AMD EPYC).", "PBEsol bands of the undoped cell in Quantum ESPRESSO (32 atoms): 389 s on 32 vCPUs (Intel Xeon)."]}